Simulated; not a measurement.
{"formula": "CoRuAlGe", "space_group": "F-43m", "property": "Bader charges", "method": {"name": "r²SCAN, with Bader's analysis of the density", "program": "our DFT code", "known_error": "In our tests on over 100 crystals, our DFT code's and VASP's mean charges of an element differed by 0.01 e in the median, and by about 0.3 e at most, in perchlorates, where our DFT code's match a calculation with all the electrons."}, "notes": ["A Bader charge is not an oxidation state: in a salt it's usually smaller, and in an alloy it also counts how the atoms share the space.", "Our own script averages the atoms' charges, and gives any maximum of the density on a bond between two like atoms of a non-metal or metalloid to those atoms.", "Electrons between the atoms, as in an electride, count as an atom's unless the density has a maximum there.", "The remaining notes are on the crystal's structure and ground state.", "r²SCAN puts the magnetic metals Cr, Fe and Co too low in energy beside many of their compounds, so one that has been made can seem unstable, most of all where that element is among its competing phases.", "r²SCAN can give a metal moments that are too large, or that the real one lacks, and can choose the wrong order."], "caution": "The crystal's structure or ground state is in some doubt; see the notes after the results.", "values": {"mean_charges_e": {"Co": -0.56, "Ru": -1.65, "Al": 2.08, "Ge": 0.14}, "mean_basin_volumes_Å3": {"Co": 13.0, "Ru": 19.2, "Al": 4.9, "Ge": 12.8}}, "structure": {"cell": {"a": 5.848}, "sites": [["Co", "4a", 0, 0, 0], ["Ru", "4b", 0.5, 0.5, 0.5], ["Al", "4c", 0.25, 0.25, 0.25], ["Ge", "4d", 0.75, 0.75, 0.75]], "relaxed_in": "r²SCAN", "starting_structure": "a calculated one from the Alexandria database"}, "ground_state": {"method": "r²SCAN", "program": "our DFT code", "energy_above_hull_meV_per_atom": 98, "magnetic_order": "antiferromagnetic"}, "notes_on_the_results": {"notes": ["The remaining notes are on the crystal's structure and ground state.", "In its magnetic order, a distortion strains the crystal by up to 0.3%, which is averaged out in the structure that is given."]}, "run_times": {"this_property": ["Our DFT code, r²SCAN single point with Bader charges (8 atoms, 864 k-points, spin-polarised): 2.4 min on 4 vCPUs (AMD EPYC)."]}}